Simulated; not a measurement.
{"formula": "HfNb2Be9", "space_group": "R-3m", "property": "plasma frequency and Fermi velocity", "method": {"name": "r²SCAN", "program": "The DFT code and BoltzTraP2 26.3.1", "known_error": "In our tests on 28 metals, its plasma frequencies missed the measured ones by 13% in the median and were mostly too high, most of all in the magnets Fe and FeSn, at 1.7 and 2.6 times the measured."}, "notes": ["BoltzTraP2 interpolated the bands from 1175 irreducible k-points. The sums over the Fermi surface are at 300 K, without spin–orbit coupling. The plasma frequency is Drude's, unscreened. All electrons are taken to have one mean free path λ, which isn't calculated. Correlations that make electrons heavier are left out."], "values": {"plasma_frequency_eV": 3.19, "rms_fermi_velocity_1e5_m_per_s": 3.66, "resistivity_times_mean_free_path_1e-16_ohm_m2": 19.5, "lowest_plasma_frequency_eV": 2.86, "highest_plasma_frequency_eV": 3.34, "resistivity_times_mean_free_path_along_best_axis_1e-16_ohm_m2": 17.5, "resistivity_times_mean_free_path_along_worst_axis_1e-16_ohm_m2": 25.0}, "structure": {"cell": {"a": 4.595, "c": 21.372}, "sites": [["Hf", "3a", 0, 0, 0], ["Nb", "6c", 0, 0, 0.1424], ["Be", "3b", 0, 0, 0.5], ["Be", "6c", 0, 0, 0.335], ["Be", "18h", 0.1636, 0.8364, 0.2509]], "relaxed_in": "r²SCAN", "starting_structure": "a calculated one from the Open Quantum Materials Database"}, "ground_state": {"method": "r²SCAN", "program": "dft", "energy_above_hull_meV_per_atom": 0, "magnetic_order": "none"}, "notes_on_the_results": {"notes": ["The plasma frequency is 3.34 eV in the ab plane and 2.86 along c, with a root mean square of 3.19. On their own k-mesh, these sums have 0.32 states per eV and atom at the Fermi level.", "The resistivity times λ is 17.5 × 10⁻¹⁶ Ω m² in the ab plane and 25.0 along c, with a harmonic mean of 19.5."]}, "run_times": {"this_property": ["r²SCAN single point with band energies (12 atoms, 392 k-points, bands at 72 k-points): 17 s on 4 vCPUs (Intel Xeon).", "r²SCAN single point with band energies, 6 runs (12 atoms, 392 k-points): from 8 s (bands at 168 k-points) to 27 s (bands at 1,175 k-points) on 16 vCPUs (Intel Xeon), summing to 86 s.", "BoltzTraP2, band interpolation and Boltzmann transport, 4 runs (12 atoms, 6 bands): from 4 s (72 irreducible k-points) to 10 s (1,175 irreducible k-points) on 4 vCPUs (AMD EPYC), summing to 24 s.", "Together these used 26 vCPU-minutes."]}}